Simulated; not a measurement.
{"formula": "Zr3Au4Ga2", "space_group": "C2/m", "property": "orbital make-up of the electronic states", "method": {"name": "r²SCAN, with Löwdin's projections of the states", "program": "our DFT code", "known_error": "In our tests on 61 crystals, our DFT code and VASP agreed within 0.05 eV on a centre and 1 point on a share nine times in ten, but another choice of orbitals often changes a share by 10 to 60% of itself, and typically moves a centre by 0.1 eV, or by 0.3 for an early metal's d and 0.7 for a metal's p."}, "notes": ["Our DFT code projects the states on free atoms' orbitals, made orthogonal by Löwdin's method, and our own script averages over energy, so counts and shares are approximate.", "A shell's centre is the mean energy of the middle 80% of its filled states, over all its element's atoms, and its marks are the means around their 10% and 90% points. Its count includes its share of the bonds, so a formally empty shell has one too.", "Energies are from the Fermi level, and states are counted down to −12 eV, or −17 for Zr 4d, Ga 4s and Ga 4p. A shell may have gaps between its marks, so its centre is a mean and needn't be a level. Weight in a distant band can pull a mark far out, and the centre too.", "Densities of states are of both spins, and are converged to about 5%, except beside narrow peaks and in dips. Those at the Fermi level are averaged over about 0.1 eV, so beside a steep edge they take in its tail.", "The rest of the states lies in shells that aren't named, such as most elements' outer s, or in no orbital, as between the atoms. Most metals' empty p shells aren't projected on, so their neighbours' counts and shares take in part of that weight.", "These states are calculated without spin–orbit coupling, which would split Au 5d."], "caution": "The crystal's structure or ground state is in some doubt; see the notes after the results.", "structure": {"cell": {"a": 9.982, "b": 4.576, "c": 8.462, "beta": 122.08}, "sites": [["Zr", "2a", 0, 0, 0], ["Zr", "4i", 0.3363, 0, 0.3303], ["Au", "4i", 0.0653, 0, 0.3916], ["Au", "4i", 0.287, 0, 0.9426], ["Ga", "4i", 0.3888, 0, 0.7194]], "relaxed_in": "r²SCAN", "starting_structure": "a calculated one from the Alexandria database"}, "values": {"filled_shells": {"Zr 4d": {"electrons_per_atom": 3.1, "centre_eV": -2.44, "lower_mark_eV": -6.5, "upper_mark_eV": -0.4}, "Au 5d": {"electrons_per_atom": 9.5, "centre_eV": -5.37, "lower_mark_eV": -6.6, "upper_mark_eV": -3.8}, "Ga 4s": {"electrons_per_atom": 1.3, "centre_eV": -7.15, "lower_mark_eV": -9.3, "upper_mark_eV": -2.3}, "Ga 4p": {"electrons_per_atom": 2.6, "centre_eV": -3.37, "lower_mark_eV": -6.8, "upper_mark_eV": -0.7}}, "states_at_the_fermi_level_per_eV_per_atom": 0.41, "mean_states_per_eV_per_atom_in_ranges_from_the_fermi_level": {"−1.5 to 0 eV": 0.54, "−0.3 to 0 eV": 0.43, "0 to 0.3 eV": 0.49, "0 to 1.5 eV": 0.55}, "shares_at_the_fermi_level_percent": {"Zr 4d": 57, "Ga 4p": 17, "Au 5d": 11, "Ga 4s": 1, "the rest": 14}, "states_at_the_fermi_level_per_eV_per_atom_of_its_element": {"Zr 4d": 0.7, "Au 5d": 0.1, "Ga 4s": 0.026, "Ga 4p": 0.31}}, "ground_state": {"method": "r²SCAN", "program": "our DFT code", "energy_above_hull_meV_per_atom": 43, "magnetic_order": "ferrimagnetic", "kind_of_order_is_decided_in_this_method": false}, "notes_on_the_results": {"notes": ["Within 1.5 eV of the Fermi level the density of states, per eV and atom and averaged over about 0.1 eV, is highest (0.69) at the upper end of that range. Within 1.5 eV of the Fermi level it is lowest (0.39) at +0.85 eV.", "The remaining notes are on the crystal's structure and ground state.", "The magnetic order is undecided, since the lowest states are too close to rank with confidence. DFT often gives a metal weak moments that the real one lacks, so this one's may not be real."]}, "run_times": {"this_property": ["Our DFT code, r²SCAN single point with density of states (9 atoms, 9×9×9 k-mesh, 16×16×16 k-mesh for the density of states, spin-polarised): 3.2 min on 16 vCPUs (AMD EPYC)."]}}